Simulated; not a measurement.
{"formula": "C5H6Br2S5", "space_group": "P-1", "property": "refractive index and optical absorption", "method": {"name": "r²SCAN+rVV10 by independent particles, moved to HSE06's gap, without excitons, local fields, phonons or spin–orbit coupling", "program": "dft", "known_error": "In our tests on three crystals of molecules or rare-gas atoms the refractive index was 6 to 9% too high, partly because their relaxed cells are denser than the measured ones."}, "notes": ["Local fields, which are strong in a molecule or a molecular ion, would lower the index most along its bonds, and can halve the birefringence.", "The onsets rest on HSE06's gap, which is too narrow in such crystals, and leave out excitons, which lower a real edge and so take back much of that error, or reverse it. In our two tests, that gap lay 0.3 and 0.4 eV above the measured edge of absorption.", "Coordinates of k are in the reciprocal axes of the conventional cell."], "caution": "The crystal's structure or ground state is in some doubt; see the notes after the results.", "structure": {"cell": {"a": 6.886, "b": 8.259, "c": 10.577, "alpha": 68.6, "beta": 86.91, "gamma": 89.29}, "sites": [["C", "2i", 0.0834, 0.2481, 0.4978], ["C", "2i", 0.2499, 0.0027, 0.9933], ["C", "2i", 0.2813, 0.131, 0.7326], ["C", "2i", 0.2914, 0.9549, 0.7662], ["C", "2i", 0.3074, 0.6326, 0.7442], ["H", "2i", 0.0354, 0.6766, 0.4799], ["H", "2i", 0.0486, 0.1098, 0.5396], ["H", "2i", 0.1143, 0.2876, 0.3886], ["H", "2i", 0.1606, 0.6038, 0.7912], ["H", "2i", 0.3302, 0.57, 0.6699], ["H", "2i", 0.4173, 0.5872, 0.8197], ["S", "2i", 0.2303, 0.9749, 0.1641], ["S", "2i", 0.2519, 0.201, 0.8675], ["S", "2i", 0.2683, 0.8311, 0.939], ["S", "2i", 0.3057, 0.2873, 0.5686], ["S", "2i", 0.3372, 0.8613, 0.6459], ["Br", "2i", 0.2174, 0.291, 0.1222], ["Br", "2i", 0.2419, 0.6516, 0.245]], "relaxed_in": "r²SCAN+rVV10", "starting_structure": "a measured one from the Crystallography Open Database"}, "values": {"refractive_index_at_long_wavelengths": 2.18, "electronic_permittivity": 4.74, "refractive_index_at_589_nm": 2.39, "refractive_index_at_589_nm_by_polarisation": {"at 3° from a": 1.77, "nearly perpendicular to the ab plane": 2.49, "at 9° from b": 2.78}, "birefringence_at_long_wavelengths": 0.772, "birefringence_at_589_nm": 1.013, "abbe_number": null, "onset_of_direct_absorption_at_1_per_μm_eV": 2.7, "onset_above_band_gap_eV": 0.39, "onset_of_direct_absorption_at_10_per_μm_eV": 2.75, "direct_absorption_at_589_nm_per_μm": 0, "efficiency_of_an_ideal_solar_cell_0.5_μm_thick_by_direct_absorption_percent": 9.5}, "ground_state": {"method": "r²SCAN+rVV10", "program": "dft", "energy_above_hull_meV_per_atom": 149, "magnetic_order": "none"}, "notes_on_the_results": {"notes": ["Every transition is moved up by 0.70 eV, which makes the least direct gap 2.32 eV, as in HSE06. That is also its band gap, to within 0.02 eV.", "The transition across r²SCAN+rVV10's least direct gap, at the zone-boundary point k = (0, 0.5, 0), is forbidden or nearly so: its Kane energy 2|p|²/m is under 0.01 eV. The first transition at that point whose mean Kane energy is 1 eV or more lies 0.93 eV higher.", "Direct absorption that is under 1 per μm, but can still matter in a thick piece, begins at the least direct gap of 2.32 eV.", "Some polarisation reaches 1 per μm at 2.68 eV, and at 3.48 eV all of them do, a spread of 0.80 eV. The first polarisation lies nearly perpendicular to the ab plane and the last at 9° from a, 80° apart.", "Up to 9 eV, the mean ε₂, smoothed by 0.1 eV, has 5 peaks, of which the lowest in energy and the most prominent are 2.9 at 2.9 eV, 6.3 at 3.4 eV, 6.1 at 4.3 eV and 3.3 at 6.4 eV.", "The mean index rises by 0.3004 from 656 to 486 nm, for an Abbe number of 4.6, which doesn't count, since the crystal absorbs at or near those wavelengths.", "Sunlight (AM1.5G) offers 8.8 mA/cm² above the band gap of 2.31 eV, of which a film 500 nm thick on a mirror, with no reflection at its front, absorbs 5.2. With only the radiative loss of a perfect absorber with that gap, a film's efficiency would be 9.5%.", "The remaining notes are on the crystal's structure and ground state.", "In our tests on crystals of molecules, so narrow a gap in r²SCAN+rVV10 was typically 25 to 40% narrower than HSE06's, which may itself be too narrow."]}, "run_times": {"this_property": ["HSE06 single point with band energies (36 atoms, 24 k-points, bands at 5 k-points): 38 s on 32 vCPUs (AMD EPYC).", "r²SCAN+rVV10 single point with independent-particle optics (36 atoms, 36 k-points, 186 bands, k·p interpolation between the k-points): 32 s on 16 vCPUs (Intel Xeon).", "r²SCAN+rVV10 single point with independent-particle optics (36 atoms, 36 k-points, 1 k-point for the optics, 53 empty bands): 23 s on 16 vCPUs (AMD EPYC).", "Together these used 35 vCPU-minutes."]}}